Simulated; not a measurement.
{"formula": "CdSe", "space_group": "P6_3mc", "property": "the elastic constants, and the bulk, shear and Young's moduli", "method": {"name": "small strains, starting from the crystal as relaxed in PBE+D3", "program": "our DFT code", "run_in": "PBE+D3", "as_run": ["Our DFT code strained the relaxed crystal, in PBE+D3."], "in_general": "The cell is strained slightly along each independent direction, its atoms are relaxed, and the elastic constants are read from the stresses, in the ground state's own method and magnetic order. The moduli are Hill's means for a dense polycrystal at 0 K. They say how a perfect crystal gives at first, and nothing of when it yields or breaks. Our DFT code, VASP or ABINIT gives the forces and stresses, and our own scripts fit the constants to them. Outside our DFT code they also relax the atoms, and they correct VASP's stress for its cutoff."}, "notes": ["Our DFT code strained the relaxed crystal, in PBE+D3."], "values": {"bulk_modulus_in_GPa": 50, "shear_modulus_in_GPa": 13, "Young's_modulus_in_GPa": 37}, "structure": {"cell": {"a": 4.322, "c": 7.062}, "sites": [["Cd", "2b", "1/3", "2/3", 0], ["Se", "2b", "1/3", "2/3", 0.3754]], "relaxed_in": "PBE+D3", "starting_structure": "a measured one from the Crystallography Open Database"}, "notes_on_the_results": {"notes": ["Elastic constants in GPa (atoms relaxed under strains of about 1%, x along a and y in the plane of a and b): C₁₁ = 68.5, C₁₂ = 43.4, C₁₃ = 36.5, C₃₃ = 78.9, C₄₄ = 11.4.", "A polycrystal, by Hill's mean: bulk modulus 49.9 GPa, shear modulus 13.4 GPa, Young's modulus 36.9 GPa, Poisson's ratio 0.38."]}, "run_times": {"this_calculation": ["Our DFT code, PBE+D3 relaxation in a fixed cell for the elastic constants, 3 runs (4 atoms, 600 k-points): from 7 s (1 step) to 12 s (2 steps) on 4 vCPUs (Intel Xeon), summing to 29 s.", "Our DFT code, PBE+D3 relaxation in a fixed cell for the elastic constants, 2 runs (4 atoms, 600 k-points, 3 steps): 14 to 30 s each on 16 vCPUs (Intel Xeon).", "Together these used 14 vCPU-minutes."]}}